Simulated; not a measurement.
{"formula": "Ti3ICl7", "space_group": "Cm", "property": "Bader charges", "method": {"name": "r²SCAN+U+rVV10 (U = 1.4 eV on Ti), with Bader's analysis of the density", "program": "our DFT code", "known_error": "In our tests on over 100 crystals, our DFT code's and VASP's mean charges of an element differed by 0.01 e in the median, and by about 0.3 e at most, in perchlorates, where our DFT code's match a calculation with all the electrons."}, "notes": ["Sites are numbered by element in the order of the structure's list, and are given only where an element's atoms differ by 0.05 e or more.", "A Bader charge is not an oxidation state: in a salt it's usually smaller, and in an alloy it also counts how the atoms share the space.", "Our own script averages the atoms' charges, and gives any maximum of the density on a bond between two like atoms of a non-metal or metalloid to those atoms.", "The values leave out spin–orbit coupling.", "The remaining notes are on the crystal's structure and ground state.", "In our tests on five chlorides and bromides, the gap in r²SCAN with a U was up to 1.5 eV too narrow.", "r²SCAN+U+rVV10 can choose the wrong magnetic order, or give one to a crystal that really has none.", "A U can give moments to a compound with one d electron that really has none, as it does the metal SrVO₃, and VO₂, whose ions really pair.", "With a U, an order of the d orbitals can distort a crystal far more than it really does."], "caution": "The crystal's structure or ground state is in some doubt; see the notes after the results.", "values": {"mean_charges_e": {"Ti": 1.77, "I": -0.51, "Cl": -0.68}, "charges_of_unlike_sites_e": {"Ti1": 1.87, "Ti2": 1.71}, "mean_basin_volumes_Å3": {"Ti": 10.3, "I": 39.3, "Cl": 30.1}}, "structure": {"cell": {"a": 12.702, "b": 7.12, "c": 6.293, "beta": 91.22}, "sites": [["Ti", "2a", 0, 0, 0], ["Ti", "4b", 0.2436, 0.2627, 0.9936], ["I", "2a", 0.8368, 0, 0.3008], ["Cl", "2a", 0.1569, 0, 0.7618], ["Cl", "2a", 0.3144, 0, 0.204], ["Cl", "2a", 0.6643, 0, 0.7643], ["Cl", "4b", 0.0824, 0.2457, 0.2074], ["Cl", "4b", 0.4096, 0.2604, 0.7911]], "relaxed_in": "r²SCAN+U+rVV10 (U = 1.4 eV on Ti)", "starting_structure": "a calculated one from the Alexandria database"}, "ground_state": {"method": "r²SCAN+U+rVV10", "program": "our DFT code", "energy_above_hull_meV_per_atom": 21, "magnetic_order": "ferrimagnetic", "kind_of_order_is_decided_in_this_method": false}, "notes_on_the_results": {"notes": ["The remaining notes are on the crystal's structure and ground state.", "The crystal's relaxation moved far from the starting structure.", "The crystal's relaxation began in space group P3m1 with 11 atoms in the primitive cell, and didn't keep that symmetry.", "The magnetic order is undecided, since the lowest states are too close to rank with confidence.", "Against the structure on which the magnetic orders were first compared, the lowest one's relaxation strains the crystal by up to 2.0% and shifts atoms by up to 0.12 Å."]}, "run_times": {"this_property": ["Our DFT code, r²SCAN+U+rVV10 single point with Bader charges (11 atoms, 180 k-points, spin-polarised): 52 s on 16 vCPUs (Intel Xeon)."]}}